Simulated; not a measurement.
{"formula": "TiS2", "space_group": "P6_3/mmc", "property": "dielectric response", "method": {"name": "r²SCAN perturbation theory for the field, and r²SCAN+rVV10 finite displacements for the vibrations, at 0 K", "program": "dft", "known_error": "In our tests against measurements, in r²SCAN, electronic permittivities over 5, in transition metals' compounds, were typically 16% too high (12 crystals)."}, "notes": ["The indices and the reflectance, at normal incidence, hold well below the gap and above the vibrations, and the polarisability is by Clausius and Mossotti's relation. A single permittivity is a mean over directions, and the single index and the reflectance follow from the mean electronic permittivity. The principal indices are listed lowest first, and the birefringence is their spread.", "Tensors have x along a and y in the plane of a and b, and a Born tensor is that of the atom at its site's listed position, with a row for each direction of the field.", "The listed frequencies are harmonic, at Γ and transverse, with each degenerate set given once, and a negative one is imaginary. Stability away from Γ wasn't calculated."], "caution": "Some of these results are doubtful; see the notes after them.", "structure": {"cell": {"a": 3.411, "c": 12.595}, "sites": [["Ti", "2a", 0, 0, 0], ["S", "4f", "1/3", "2/3", 0.1115]], "relaxed_in": "r²SCAN+rVV10", "starting_structure": "a calculated one from the Alexandria database"}, "values": {"static_permittivity": null, "electronic_permittivity": 14.3, "ionic_permittivity": null, "refractive_index": 3.78, "principal_refractive_indices": [2.447, 4.295, 4.295], "birefringence": 1.848, "reflectance_below_the_gap": 0.338, "electronic_polarisability_Å3_per_formula_unit": 12.4, "static_permittivity_tensor": null, "electronic_permittivity_tensor": [[18.4, 0, 0], [0, 18.4, 0], [0, 0, 5.99]], "born_charges_e": [{"site": "Ti", "mean": 5.92, "tensor": [[8.01, 0, 0], [0, 8.01, 0], [0, 0, 1.76]]}, {"site": "S", "mean": -2.96, "tensor": [[-4.0, 0, 0], [0, -4.0, 0], [0, 0, -0.88]]}], "infrared_active_frequencies_cm-1": [122, 377], "permittivity_that_each_adds": null, "other_optical_frequencies_cm-1": [-24, 56, 113, 247, 248, 334, 343, 404], "highest_polar_longitudinal_frequency_cm-1": 396}, "measured": ["Measured on TiS2 (P-3m1): electronic permittivity 13.7 (in the basal plane, infrared reflectivity).", "Measured on TiS2 (P-3m1): refractive index 3.79 (at 589 nm, only one index listed).", "Measured on TiS2 (P-3m1): refractive index 3.7."], "ground_state": {"method": "r²SCAN+rVV10", "program": "dft", "energy_above_hull_meV_per_atom": 27, "magnetic_order": "none"}, "notes_on_the_results": {"notes": ["The least direct gap is only 0.60 eV in r²SCAN+rVV10, whose gaps are usually too narrow, so the electronic permittivity and the figures that grow with it may be too large. In our tests r²SCAN's ε∞ was 7% above measurement in GaAs, but 29% in Cu₂O, whose band edge has d states.", "The static permittivity is too unsure to count as a result. A vibration at Γ is imaginary, at 24i cm⁻¹, so in r²SCAN+rVV10 the crystal would distort, unless zero-point motion or heat holds it. The ions' response holds only at a minimum. Moving the atoms along the vibration at 24i cm⁻¹ would lower the space group to Cmc2_1 or C222_1, or further, depending on how its components are combined. As calculated, the static permittivity would be 140 in the plane of a and b and 6.61 along c, with a mean of 95.7.", "The lowest optical vibration's kinetic energy is 61% S and 39% Ti, and the highest one's 55% Ti and 45% S.", "With so narrow a gap the electronic permittivity can be far off.", "The structure's symmetry forbids piezoelectricity.", "The remaining notes are on the crystal's structure and ground state.", "The crystal lies 27 meV per atom above another structure of this formula, one from the Materials Project in space group P-3m1.", "In r²SCAN+rVV10, a gap as narrow as this crystal's is often half the real one, or less."]}, "run_times": {"this_property": ["r²SCAN+rVV10 finite-difference Γ-point phonons with their ground state (6 atoms, 363 k-points): 16 s on 16 vCPUs (AMD EPYC).", "r²SCAN DFPT permittivity and Born charges with their ground state (6 atoms, 363 k-points, 1,156-point k-mesh for the density and further k-points of its own for the field's response): 35 s on 16 vCPUs (Intel Xeon).", "Together these used 14 vCPU-minutes."]}}